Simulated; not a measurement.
{"formula": "Rb4FeS4", "space_group": "P4_2/nmc", "property": "magnetic ground state among collinear orders", "method": {"name": "r²SCAN+rVV10", "program": "dft", "known_error": "On insulators without a U in our tests, it told rightly whether a magnet has a net moment or is an antiferromagnet in 124 of 135, missed measured ordered moments by 0.4 μB on average, and gave an order to 9 of 22 that really have none. Its competing phases and elements may have used any of our builds. Put on one zero, their energies agreed within 0.13 meV per atom in nine of ten, but about one magnetic run in fifty ended in another state."}, "notes": ["The moments are spins alone, and a site's is that within a sphere whose radius is about 0.4 of its atom's shortest bond."], "caution": "Some of these results are doubtful; see the notes after them.", "structure": {"origin_choice": 2, "cell": {"a": 9.16, "c": 6.708}, "sites": [["Rb", "8g", 0.25, 0.0252, 0.597], ["Fe", "2a", 0.75, 0.25, 0.75], ["S", "8g", 0.25, 0.5411, 0.0871]], "relaxed_in": "r²SCAN+rVV10", "starting_structure": "a calculated one from the Alexandria database"}, "values": {"magnetic_order": "ferromagnetic", "kind_of_order_is_decided_in_this_method": true, "net_moment_μB_per_formula_unit": 4.0, "magnetisation_T": 0.17, "site_moments_μB": {"Fe": 3.06, "S": 0.07}, "list_of_orders": [{"order": "parallel spins", "energy_meV_per_magnetic_atom": 0}, {"order": "spins opposed in none of the Fe–Fe pairs at 6.71 Å and half at 7.29 Å", "energy_meV_per_magnetic_atom": 3.8}, {"order": "spins opposed in half of the Fe–Fe pairs at 6.71 Å and half at 7.29 Å", "energy_meV_per_magnetic_atom": 4.0}, {"order": "spins opposed in all of the Fe–Fe pairs at 6.71 Å and half at 7.29 Å", "energy_meV_per_magnetic_atom": 5.8}]}, "ground_state": {"method": "r²SCAN+rVV10", "program": "dft", "energy_above_hull_meV_per_atom": 69}, "notes_on_the_results": {"notes": ["By their coarse meshes of k-points, the list's energies can be several meV off.", "This is the lowest state found from six collinear starts. The list's distances and energies, per Fe, are from rougher runs with fewer k-points, on the structure relaxed from parallel spins. With the full k-points, and relaxed only where that promised a gain, the best other state lies 3.8 meV per Fe higher. The list leaves out further states, from +13.3 up.", "Calculated moments can open a gap as narrow as this crystal's in one that is really a metal, as r²SCAN's do in TaSe₂, though a real gap may also be wider."]}}